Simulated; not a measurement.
{"subject": "Diffusion of one Ru adatom at a B step (with a triangular microfacet) of Co(0001)", "series": ["Adatoms at a B step (with a triangular microfacet) of Co(0001), in which the adatom changes", "Ru adatoms at a B step (with a triangular microfacet) of metals' close-packed faces, in which the substrate's metal changes"], "substrate": "The cell has Co₁₀₈ and one adatom, in 7.55 × 17.90 Å at 90°, and is 24.6 Å high. It was cut from the hcp crystal (a = 2.516 Å in RPBE, and r²SCAN+rVV10's c/a of 1.626), with close-packed rows along x, and its lowest 54 atoms are held. The slab is the vicinal (1 0 -1 8) face, whose straight steps have no kinks and lie only four or five rows apart. In RPBE the slab's moments of over 0.3 μB are all parallel. The clean slab was relaxed in each semilocal method, also from one random shake, which found nothing lower by over 0.02 eV. No other reconstruction was tried, whatever the real face does.", "method": {"RPBE": "Plane-wave PAW in the DFT code, with a cutoff of 420 eV (the middle of a smooth one), 4 × 2 k-points shifted off Γ, Gaussian smearing of 0.15 eV extrapolated to zero, and a dipole correction. Spin is collinear, with a free moment. Each site and saddle is converged to 0.03 eV/Å on DFT's own forces, and each saddle's DFT curvature along its path is negative or nearly zero, unless a doubt says otherwise. Forces had an SCF tolerance of 1e-6 eV an atom, which is looser than the default. Each energy had the default, and the program's search for lower electronic states. In a magnetic slab that search keeps the order of the slab's moments.", "r²SCAN+rVV10": "Converged in the same way at its own lattice constant (-2.1%), with a cutoff of 510 eV. RPBE's points didn't give its barriers, so it had a search of its own, from those paths.", "search": "The learned potential PET-OMat-S v1.0.0, corrected to this case's 35 RPBE points, proposed the structures. From 16 unlike places it found 8 sites and traced 5 paths between sites, and 2 exchanges with one surface atom, of which DFT followed the lowest if it came within about 0.6 eV of the hops. Every energy here is DFT's, but which sites a saddle joins, and the stability of each point in other directions, rest on that corrected potential.", "left_out": "The energies have no zero-point or thermal part, and no spin–orbit coupling. The cell is neutral, and the surface has no defects but those named."}, "known_errors": ["Against 5 measured barriers along steps, r²SCAN+rVV10's median error is 35% (0.27 eV), and against 10 measured Ehrlich–Schwoebel barriers it is 0.15 eV (120% of their mean size), with 0.68 eV the worst. PBEsol's are 39% and 136%, and RPBE's 30% and 98%. Always guessing the median measured value would err by 18% and 0.05 eV (44%), so both miss our marks. It was noticed afterwards that one measured descent probably counts from a trap at the step's brink. Counted so, r²SCAN+rVV10's median error falls to 0.10 eV (85%), which still misses. Real steps have kinks, at which descent can be easier. On flat faces, mostly of metals, r²SCAN+rVV10's barriers have a median error of 26% against 87 measurements, which misses our mark of 20%.", "Against 26 measured adsorption energies of metal atoms, nearly all on metals, r²SCAN+rVV10's median error is 26% (0.53 eV; always guessing the measured median gives 15%), and it binds too strongly in 21. That misses our mark of 10%.", "A harder search from other starts, begun on another potential, was made for 7 random cases of this sort (1 slower one had not ended, and may do worse). It changed none of 27 barriers by over 0.03 eV, and 1 more had a value in only one of the searches. Rearranged structures are only met by chance, and it met one over 0.1 eV below the usual search's lowest in none of those cases.", "In 4 random cases at steps, one more layer with a finer k-mesh and more vacuum changed barriers by a mean of 0.02 eV (4% of their mean size) and at most 0.05 eV, and adsorption energies by a mean of 0.01 eV (1% or less of their mean size) and at most 0.01 eV. It changed one case's Ehrlich–Schwoebel barriers by more, from +0.09 to -0.06 eV by a hop, and from -0.07 to -0.16 by exchange. Wider terraces weren't tried. "], "meanings": "An adsorption energy is from the clean slab and the free atom, and is negative where the atom binds. The terrace's hop runs along the step, between the first and second rows behind the edge's own. A barrier for descending counts from the lowest site at the brink, or from the terrace's if the brink has none. An Ehrlich–Schwoebel barrier is the descent's saddle less that of the terrace's hop. In an exchange the adatom takes the place of an atom of the edge, and pushes it out to the step's foot. Exchange on the terrace and along the foot isn't covered, though on some (100) faces it is the terrace's easier move.", "energies_eV": {"barrier for hopping on the terrace": {"RPBE": 0.095, "r²SCAN+rVV10": 0.042}, "barrier for hopping along the step's foot": {"RPBE": 0.332, "r²SCAN+rVV10": 0.352}, "barrier for descending by a hop": {"RPBE": 0.877, "r²SCAN+rVV10": 1.303}, "Ehrlich–Schwoebel barrier, by a hop": {"RPBE": 0.836, "r²SCAN+rVV10": 1.109}, "barrier for descending by exchange": {"RPBE": 0.054}, "Ehrlich–Schwoebel barrier, by exchange": {"RPBE": 0.013, "r²SCAN+rVV10": -0.198}, "energy at the step's foot, from the terrace": {"RPBE": -0.705, "r²SCAN+rVV10": -0.849}, "adsorption energy at the step's foot": {"RPBE": -4.93, "r²SCAN+rVV10": -5.829}}, "not_found": ["r²SCAN+rVV10 has no barrier for descending by exchange, as it puts the saddle's structure 0.004 eV below the site's."], "rates_per_second": {"about": "At 25, 100, 250 and 400 °C, for crossing one copy of that saddle from the site that its barrier counts from, by transition-state theory with no tunnelling or recrossing. Every method takes RPBE's prefactors, which treat the adatom alone, on a held slab, as a quantum harmonic oscillator. The prefactors haven't been checked against measurements, and an error of 0.1 eV in a barrier changes a rate 49-fold at 25 °C and 5.6-fold at 400 °C.", "hopping on the terrace": {"prefactor": "2.0e12, 2.0e12, 2.0e12, 2.0e12 (from vibrations of 2.5, 2.6 and 5.7 THz at the site, and 3.4 and 5.7 THz across the saddle)", "RPBE": "4.8e10, 1.0e11, 2.4e11, 3.8e11", "r²SCAN+rVV10": "3.8e11, 5.3e11, 7.7e11, 9.5e11"}, "hopping along the step's foot": {"prefactor": "1.9e12, 1.9e12, 1.9e12, 1.9e12 (from vibrations of 2.3, 3.8 and 4.9 THz at the site, and 4.7 and 4.9 THz across the saddle)", "RPBE": "4.7e6, 6.3e7, 1.2e9, 6.3e9", "r²SCAN+rVV10": "2.1e6, 3.4e7, 7.8e8, 4.4e9"}, "descending by a hop": {"prefactor": "2.9e12, 2.9e12, 2.9e12, 2.9e12 (from vibrations of 2.7, 4.3 and 4.4 THz at the site, and 3.5 and 5.3 THz across the saddle)", "RPBE": "4.3e-3, 4.1e0, 1.0e4, 7.8e5", "r²SCAN+rVV10": "2.7e-10, 7.2e-6, 8.0e-1, 5.0e2"}, "descending by exchange": {"prefactor": "2.0e12, 2.0e12, 2.0e12, 2.0e12 (assumed to be that for hopping on the terrace, so these rates may be tenfold off or more)", "RPBE": "2.4e11, 3.6e11, 5.9e11, 7.7e11"}}, "sites_and_saddles_in_RPBE": {"terrace site": {"nearest_neighbours_A": "1 Co at 2.35, 2 Co at 2.37", "distance_beyond_the_edge's_row_A": -3.55, "height_over_the_edge's_row_A": 1.91, "most_displaced_atom_of_the_slab": "Co, by 0.09 Å", "adatom's_Bader_charge_e": -0.11, "adatom's_Hirshfeld_moment_muB_along_the_top_layer's": 2.14, "change_in_the_work_function_eV": -0.24, "atoms_around_the_adatom_A": "Ru 0.00 0.00 0.00; Co 0.00 1.87 -1.43; Co 1.31 -0.34 -1.94; Co -1.31 -0.34 -1.94; Co 2.51 1.79 -1.44; Co -2.51 1.79 -1.44; Co 0.00 -2.41 -2.41; Co 0.00 0.86 -3.70"}, "saddle on the terrace": {"energy_over_the_terrace_site_eV": 0.095, "nearest_neighbours_A": "2 Co at 2.32, 1 Co at 2.59", "distance_beyond_the_edge's_row_A": -3.13, "height_over_the_edge's_row_A": 1.91, "most_displaced_atom_of_the_slab": "Co, by 0.14 Å", "adatom's_Bader_charge_e": -0.13, "adatom's_Hirshfeld_moment_muB_along_the_top_layer's": 2.14, "change_in_the_work_function_eV": -0.24, "adatom's_rough_share_of_the_motion_along_the_path": 0.9, "atoms_around_the_adatom_A": "Ru 0.00 0.00 0.00; Co 0.85 1.49 -1.56; Co -0.53 -0.81 -2.11; Co -1.69 1.34 -1.44; Co 2.00 -0.72 -1.95; Co -0.47 3.49 -1.15; Co -3.02 -0.72 -2.03; Co 0.77 -2.85 -2.54; Co 0.78 0.44 -3.80; Co 3.32 1.39 -1.55"}, "site at the brink": {"energy_over_the_terrace_site_eV": 0.053, "nearest_neighbours_A": "1 Co at 2.31, 2 Co at 2.41, 1 Co at 2.77", "distance_beyond_the_edge's_row_A": -0.57, "height_over_the_edge's_row_A": 1.28, "most_displaced_atom_of_the_slab": "Co, by 1.26 Å, with its neighbours 1 Co at 2.30, 1 Co at 2.31, 1 Ru at 2.31, 1 Co at 2.52 Å", "adatom's_Bader_charge_e": -0.25, "adatom's_Hirshfeld_moment_muB_along_the_top_layer's": 1.79, "change_in_the_work_function_eV": -0.12, "atoms_around_the_adatom_A": "Ru 0.00 0.00 0.00; Co 0.00 2.10 -0.96; Co 1.30 -1.35 -1.52; Co -1.30 -1.35 -1.52; Co 2.40 0.84 -1.08; Co -2.41 0.84 -1.08; Co 0.00 -0.02 -3.14; Co 1.29 2.12 -2.87; Co -1.30 2.12 -2.87; Co 0.00 -3.38 -2.04; Co 2.51 -0.07 -3.29; Co -2.51 -0.07 -3.29"}, "saddle of the descent by a hop": {"energy_over_the_terrace_site_eV": 0.931, "nearest_neighbours_A": "2 Co at 2.27", "distance_beyond_the_edge's_row_A": 0.85, "height_over_the_edge's_row_A": 1.63, "most_displaced_atom_of_the_slab": "Co, by 0.12 Å", "adatom's_Bader_charge_e": -0.06, "adatom's_Hirshfeld_moment_muB_along_the_top_layer's": 2.28, "change_in_the_work_function_eV": -0.21, "adatom's_rough_share_of_the_motion_along_the_path": 0.94, "atoms_around_the_adatom_A": "Ru 0.00 0.00 0.00; Co -1.36 -0.47 -1.75; Co 1.37 -0.47 -1.75; Co 0.00 -2.51 -2.17; Co 0.00 0.78 -3.40; Co -3.77 -0.44 -1.76; Co -2.52 -2.57 -2.22; Co 2.52 -2.57 -2.22"}, "saddle of the descent by exchange": {"energy_over_the_terrace_site_eV": 0.107, "nearest_neighbours_A": "1 Co at 2.34, 1 Co at 2.39, 1 Co at 2.43, 1 Co at 2.65, 1 Co at 2.75", "distance_beyond_the_edge's_row_A": -0.44, "height_over_the_edge's_row_A": 1.05, "most_displaced_atom_of_the_slab": "Co, by 1.58 Å, with its neighbours 1 Co at 2.30, 1 Ru at 2.34, 1 Co at 2.38, 1 Co at 2.39 Å", "adatom's_Bader_charge_e": -0.27, "adatom's_Hirshfeld_moment_muB_along_the_top_layer's": 1.77, "change_in_the_work_function_eV": -0.09, "adatom's_rough_share_of_the_motion_along_the_path": 0.29, "atoms_around_the_adatom_A": "Ru 0.00 0.00 0.00; Co 0.25 2.22 -0.69; Co -1.25 -1.53 -1.35; Co 1.35 -1.50 -1.34; Co -2.41 0.67 -0.88; Co 2.50 0.71 -0.89; Co 0.06 -0.22 -2.98; Co -1.19 1.93 -2.57; Co 1.35 1.93 -2.69; Co -2.45 -0.23 -3.10; Co 0.06 -3.55 -1.85; Co 2.57 -0.24 -3.10; Co -3.73 -1.38 -1.34"}, "site at the step's foot": {"energy_over_the_terrace_site_eV": -0.705, "nearest_neighbours_A": "1 Co at 2.44, 2 Co at 2.47, 1 Co at 2.51, 1 Co at 2.52", "distance_beyond_the_edge's_row_A": 2.18, "height_over_the_edge's_row_A": 0.02, "most_displaced_atom_of_the_slab": "Co, by 0.10 Å", "adatom's_Bader_charge_e": -0.19, "adatom's_Hirshfeld_moment_muB_along_the_top_layer's": 1.85, "change_in_the_work_function_eV": -0.06, "atoms_around_the_adatom_A": "Ru 0.00 0.00 0.00; Co 0.01 -0.91 -2.27; Co -1.28 1.25 -1.70; Co 1.30 1.25 -1.70; Co -1.26 -2.12 -0.48; Co 1.29 -2.11 -0.48; Co -2.50 -0.87 -2.13; Co 2.53 -0.87 -2.13; Co 0.01 3.34 -1.27; Co 0.01 0.98 -3.82"}, "saddle along the step's foot": {"energy_over_the_terrace_site_eV": -0.373, "nearest_neighbours_A": "1 Co at 2.30, 1 Co at 2.33, 2 Co at 2.62", "distance_beyond_the_edge's_row_A": 2.09, "height_over_the_edge's_row_A": 0.07, "most_displaced_atom_of_the_slab": "Co, by 0.22 Å", "adatom's_Bader_charge_e": -0.13, "adatom's_Hirshfeld_moment_muB_along_the_top_layer's": 1.93, "change_in_the_work_function_eV": -0.08, "adatom's_rough_share_of_the_motion_along_the_path": 0.9, "atoms_around_the_adatom_A": "Ru 0.00 0.00 0.00; Co 0.00 -2.24 -0.53; Co 0.00 1.43 -1.85; Co 1.25 -0.77 -2.17; Co -1.25 -0.77 -2.17; Co 2.50 -1.99 -0.50; Co -2.50 -1.99 -0.50; Co -2.52 1.32 -1.73; Co 2.52 1.32 -1.73; Co -1.26 3.46 -1.32; Co 1.26 3.46 -1.32; Co 0.00 -2.96 -2.76"}}, "clean_surface": {"work_function_eV": {"RPBE": 4.44, "r²SCAN+rVV10": 4.71}, "largest_Hirshfeld_moment_of_an_atom_muB": {"RPBE": 1.9, "r²SCAN+rVV10": 2.01}}, "free_atom": {"moment_muB": {"RPBE": 4.0, "r²SCAN+rVV10": 4.0}}, "run_times": ["r²SCAN+rVV10 relaxation of a bulk metal in the DFT code (2 atoms): 14 s on 8 vCPUs (AMD EPYC).", "r²SCAN+rVV10 relaxation of a clean slab (108 atoms): 947 s on 16 vCPUs (AMD EPYC).", "RPBE relaxation of a bulk metal in the DFT code (2 atoms): 13 s on 8 vCPUs (AMD EPYC).", "RPBE relaxation of a clean slab, 2 runs (108 atoms): 73 to 461 s each on 16 vCPUs (AMD EPYC).", "search for sites and paths on the learned potential PET-OMat-S v1.0.0 (109 atoms): 287 s on 8 vCPUs (AMD EPYC).", "RPBE single points that steer the search in the DFT code, 6 runs (109 atoms): 208 to 440 s each on 16 vCPUs (AMD EPYC, Intel Xeon).", "search for sites and paths on the learned potential PET-OMat-S v1.0.0, corrected to the DFT points so far, 7 runs (109 atoms): 157 to 545 s each on 8 vCPUs (AMD EPYC, Intel Xeon).", "RPBE points that settle a minimum, and its search for lower states, in the DFT code, 5 runs (109 atoms): 369 to 512 s each on 16 vCPUs (AMD EPYC, Intel Xeon).", "RPBE points that settle a saddle, and its search for lower states, in the DFT code, 4 runs (109 atoms): 634 to 938 s each on 16 vCPUs (AMD EPYC, Intel Xeon).", "RPBE single point of a clean slab, with the search for lower states, in the DFT code (108 atoms): 435 s on 16 vCPUs (AMD EPYC).", "RPBE states of a free atom in the DFT code (1 atoms): 16 s on 8 vCPUs (AMD EPYC).", "RPBE single points for the adatom's vibrations in the DFT code, 6 runs (109 atoms): 540 to 750 s each on 16 vCPUs (AMD EPYC, Intel Xeon).", "r²SCAN+rVV10 single point of a clean slab, with the search for lower states, in the DFT code (108 atoms): 1,013 s on 16 vCPUs (AMD EPYC).", "r²SCAN+rVV10 states of a free atom in the DFT code (1 atoms): 43 s on 8 vCPUs (AMD EPYC).", "r²SCAN+rVV10 points that settle a minimum, and its search for lower states, in the DFT code, 3 runs (109 atoms): 619 to 853 s each on 32 vCPUs (AMD EPYC, Intel Xeon).", "r²SCAN+rVV10 points that settle a saddle, and its search for lower states, in the DFT code, 4 runs (109 atoms): 595 to 2,089 s each on 32 vCPUs (AMD EPYC, Intel Xeon).", "r²SCAN+rVV10 single points that steer the search in the DFT code (109 atoms): 422 s on 16 vCPUs (AMD EPYC).", "r²SCAN+rVV10 points that settle a saddle, and its search for lower states, in the DFT code (109 atoms): 1,460 s on 16 vCPUs (AMD EPYC)."]}